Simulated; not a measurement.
{"formula": "TcCl2F2", "space_group": "Immm", "property": "relaxed structure and formation energy", "method": {"name": "r²SCAN+rVV10", "program": "dft", "known_error": "On crystals of molecules or chains in our tests, it missed measured formation enthalpies by 0.07 eV per atom and volumes by 3% on average; but in 131 F-rich crystals, r²SCAN+rVV10, mostly without a U, made every volume smaller than the measured one, by 6% on average. Its competing phases and elements may have used any of our builds. Put on one zero, their energies agreed within 0.13 meV per atom in nine of ten, but about one magnetic run in fifty ended in another state."}, "notes": ["The hull is built from a list of measured and predicted phases of these elements, in the same method. Most of those were relaxed by a learned potential and then loosely by DFT, which in a few left the potential's cell as it was.", "In our tests the cohesive energies of 22 transition metals missed by 0.4 eV per atom on average, and a compound carries its elements' errors in proportion.", "The density takes Tc's mass number as 98.", "A label such as Cl1 counts that element's sites, in the structure's order.", "The formation energy is relative to hcp Tc, Cl₂ molecules and F₂ molecules.", "Our list of phases has no other structure of this formula, so none was compared.", "Technetium has no stable isotope, so this crystal is radioactive.", "Its gap is called direct or indirect in the zone of the magnetic cell, which is twice as large as the crystal's primitive cell and folds its bands.", "Without a U, the gap in r²SCAN+rVV10 of a compound with moments on an open d shell can be several times too narrow.", "r²SCAN+rVV10 can choose the wrong magnetic order, or give one to a crystal that really has none."], "structure": {"cell": {"a": 6.461, "b": 7.347, "c": 7.294}, "sites": [["Tc", "4e", 0.2199, 0, 0], ["Cl", "4g", 0, 0.2526, 0], ["Cl", "4h", 0, 0.2852, 0.5], ["F", "8m", 0.2252, 0, 0.2601]], "relaxed_in": "r²SCAN+rVV10", "before_relaxation": {"source": "a calculated one from the Alexandria database", "space_group": "Immm", "cell": {"a": 6.777, "b": 7.617, "c": 7.951}, "sites": [["Tc", "4e", 0.2357, 0, 0], ["Cl", "4g", 0, 0.2326, 0], ["Cl", "4h", 0, 0.2889, 0.5], ["F", "8m", 0.2355, 0, 0.2391]]}}, "values": {"formation_energy_eV_per_atom": -1.652, "energy_above_hull_meV_per_atom": 63, "cohesive_energy_eV_per_atom": 3.86, "band_gap_eV": 1.16, "gap_is_direct": false, "least_direct_gap_eV": 1.22, "density_g_per_cm3": 3.97, "volume_Å3_per_atom": 17.31, "magnetic_order": "antiferromagnetic", "kind_of_order_is_decided_in_this_method": true, "net_moment_μB_per_formula_unit": 0.0, "dimensions_of_bonding": 1, "is_polar": false, "nearest_neighbours_Å": {"Tc–F": 1.9, "Tc–Cl": 2.34}, "neighbours": {"Tc": "2 F at 1.90 Å (178° apart), 4 Cl (2 at 2.34 and 2 at 2.40 Å) and 1 Tc at 2.84 Å [TcF₂Cl₄ octahedron, angles 82 to 105°]", "Cl1": "2 Tc at 2.34 Å (75° apart)", "Cl2": "2 Tc at 2.40 Å (98° apart)", "F": "1 Tc at 1.90 Å"}, "lowest_mixture_of_other_formulas": [{"formula": "TcCl4", "space_group": "Pbca", "share_of_atoms": 0.5, "formation_energy_eV_per_atom": -1.039, "structure_is_from": "the Materials Project"}, {"formula": "TcF4", "space_group": "Fdd2", "share_of_atoms": 0.5, "formation_energy_eV_per_atom": -2.39, "structure_is_from": "our own calculations"}], "energy_above_that_mixture_meV_per_atom": 63}, "notes_on_the_results": {"notes": ["DFT reaches this structure both by itself and after a learned potential has taken the relaxation's first steps. No distortion of lower symmetry was looked for, except any that an order of spins or orbitals brings, so the crystal may be unstable against one.", "Through its 4 Cl and 2 F, Tc shares edges with 2 Tc.", "The strongest bonds, judged by their lengths, form chains, and the shortest contact between those is Cl–F at 3.09 Å."]}, "run_times": {"relaxation_and_ground_state": ["The learned potential PET-MAD, first guess at the structure, which DFT may not use (10 atoms): 14 s on 4 vCPUs (AMD EPYC).", "r²SCAN+rVV10 single point, 6 runs (10 atoms): from 15 s (192 k-points, light settings) to 36 s (5×5×5 k-mesh, spin-polarised, light settings) on 4 vCPUs (Intel Xeon), summing to 2.5 min.", "r²SCAN+rVV10 single point, 22 runs (spin-polarised, light settings): from 5 s to 20 s (both of those: 20 atoms, 96 k-points) on 16 vCPUs, summing to 3.9 min.", "r²SCAN+rVV10 relaxation, 14 runs: from 4 s (10 atoms, 96 k-points, spin-polarised, 2 steps) to 37 s (20 atoms, 256 k-points, spin-polarised, 2 steps) on 16 vCPUs, summing to 3.7 min.", "r²SCAN+rVV10 single point with band energies, 2 runs (20 atoms, 256 k-points, spin-polarised): 14 s (bands at 55 k-points) and 15 s (bands at 16 k-points) on 16 vCPUs (AMD EPYC).", "Together these used 2.4 vCPU-hours."]}}